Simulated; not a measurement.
{"formula": "Cr2O3", "space_group": "R-3c", "property": "the elastic constants, and the bulk, shear and Young's moduli", "method": {"name": "small strains, starting from the crystal as relaxed in LAK", "program": "VASP 6.6.1", "run_in": "LAK", "as_run": ["VASP strained the relaxed crystal, in LAK."], "in_general": "The cell is strained slightly along each independent direction, its atoms are relaxed, and the elastic constants are read from the stresses, in the ground state's own method and magnetic order. The moduli are Hill's means for a dense polycrystal at 0 K. They say how a perfect crystal gives at first, and nothing of when it yields or breaks. Our DFT code, VASP or ABINIT gives the forces and stresses, and our own scripts fit the constants to them. Outside our DFT code they also relax the atoms, and they correct VASP's stress for its cutoff."}, "notes": ["VASP strained the relaxed crystal, in LAK."], "values": {"bulk_modulus_in_GPa": 228, "shear_modulus_in_GPa": 125, "Young's_modulus_in_GPa": 316}, "structure": {"cell": {"a": 5.009, "c": 13.737}, "sites": [["Cr", "12c", 0, 0, 0.1522], ["O", "18e", 0.3055, 0, 0.25]], "relaxed_in": "LAK", "starting_structure": "a measured one from the Crystallography Open Database"}, "notes_on_the_results": {"notes": ["Elastic constants in GPa (atoms relaxed under strains of about 1%, x along a and y in the plane of a and b): C₁₁ = 378, C₁₂ = 145, C₁₃ = 163, C₃₃ = 358, C₄₄ = 152, C₁₄ = −15.9.", "A polycrystal, by Hill's mean: bulk modulus 228 GPa, shear modulus 125 GPa, Young's modulus 316 GPa, Poisson's ratio 0.27."]}, "run_times": {"this_calculation": ["The learned potential PET-OMat, finite-difference Hessian to precondition DFT's relaxation, 5 runs (10 atoms): 8 to 9 s each on 4 vCPUs (AMD EPYC), summing to 42 s.", "VASP, LAK relaxation in a fixed cell for the elastic constants, 5 runs (10 atoms, 6×6×6 k-mesh, spin-polarised): from 1.9 min (2 steps) to 12 min (3 steps) on 16 vCPUs (AMD EPYC), summing to 42 min.", "Together these used 11 vCPU-hours."]}}